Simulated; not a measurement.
{"formula": "MgNiGe", "space_group": "Pnma", "property": "orbital make-up of the electronic states", "method": {"name": "r²SCAN, with Löwdin's projections of the states", "program": "our DFT code", "known_error": "In our tests on 61 crystals, our DFT code and VASP agreed within 0.05 eV on a centre and 1 point on a share nine times in ten, but another choice of orbitals often changes a share by 10 to 60% of itself, and typically moves a centre by 0.1 eV, or by 0.3 for an early metal's d and 0.7 for a metal's p."}, "notes": ["Our DFT code projects the states on free atoms' orbitals, made orthogonal by Löwdin's method, and our own script averages over energy, so counts and shares are approximate.", "A shell's centre is the mean energy of the middle 80% of its filled states, over all its element's atoms, and its marks are the means around their 10% and 90% points. Its count includes its share of the bonds, so a formally empty shell has one too.", "Energies are from the Fermi level, and states are counted down to −12 eV, or −17 for Ge 4s and Ge 4p. A shell may have gaps between its marks, so its centre is a mean and needn't be a level. Weight in a distant band can pull a mark far out, and the centre too.", "Densities of states are of both spins, and are converged to about 5%, except beside narrow peaks and in dips. Those at the Fermi level are averaged over about 0.1 eV, so beside a steep edge they take in its tail.", "The rest of the states lies in shells that aren't named, such as most elements' outer s, or in no orbital, as between the atoms. Most metals' empty p shells aren't projected on, so their neighbours' counts and shares take in part of that weight."], "values": {"filled_shells": {"Ni 3d": {"electrons_per_atom": 9.0, "centre_eV": -2.26, "lower_mark_eV": -3.7, "upper_mark_eV": -1.1}, "Ge 4s": {"electrons_per_atom": 1.6, "centre_eV": -9.35, "lower_mark_eV": -10.9, "upper_mark_eV": -4.3}, "Ge 4p": {"electrons_per_atom": 3.7, "centre_eV": -3.68, "lower_mark_eV": -5.8, "upper_mark_eV": -0.9}}, "states_at_the_fermi_level_per_eV_per_atom": 0.39, "mean_states_per_eV_per_atom_in_ranges_from_the_fermi_level": {"−1.5 to 0 eV": 0.5, "−0.3 to 0 eV": 0.35, "0 to 0.3 eV": 0.43, "0 to 1.5 eV": 0.35}, "shares_at_the_fermi_level_percent": {"Ni 3d": 44, "Ge 4p": 39, "Ge 4s": 4, "the rest": 13}, "states_at_the_fermi_level_per_eV_per_atom_of_its_element": {"Ni 3d": 0.52, "Ge 4s": 0.042, "Ge 4p": 0.45}}, "structure": {"cell": {"a": 6.45, "b": 4.044, "c": 6.878}, "sites": [["Mg", "4c", 0.0036, 0.25, 0.1886], ["Ni", "4c", 0.3464, 0.25, 0.9444], ["Ge", "4c", 0.2094, 0.25, 0.6175]], "relaxed_in": "r²SCAN", "starting_structure": "a measured one from the Crystallography Open Database"}, "ground_state": {"method": "r²SCAN", "program": "our DFT code", "energy_above_hull_meV_per_atom": 0, "magnetic_order": "none"}, "notes_on_the_results": {"notes": ["Within 1.5 eV of the Fermi level the density of states, per eV and atom and averaged over about 0.1 eV, is highest (0.85) at the lower end of that range. Within 1.5 eV of the Fermi level it is lowest (0.24) at the upper end of that range."]}, "run_times": {"this_property": ["Our DFT code, r²SCAN single point with density of states (12 atoms, 270 k-points, 1,600-point k-mesh for the density of states): 28 s on 16 vCPUs (AMD EPYC)."]}}